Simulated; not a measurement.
{"material": "amorphous Nb₀.₈Zr₀.₂O₂.₄ on monolayer WSe₂", "family": "amorphous insulators on monolayer channels", "design": {"channel": "WSe2", "host": "Nb", "guest": "Zr", "share": 0.2, "nitrogen": 0}, "what": "one periodic stack of amorphous Nb₀.₈Zr₀.₂O₂.₄ and monolayer WSe₂, with two interfaces", "formula": "Nb28W12Zr7H8O88Se24", "method": "A stack is periodic, with one perfect trigonal prismatic sheet of 12 formula units between the two faces of a film of the insulator. The film was melted and quenched alone by the learned potential PET-MAD, with every mass set to 25 u, and four hydrogens on each face, which extra anions balance (two H₂O in an oxide). Restraints kept it within 21 Å, the anions apart, and each hydrogen on an anion near its face. That potential, with D3's dispersion, laid the sheet on the film and set the stack's height. Then r²SCAN+rVV10 relaxed its atoms for up to about eight steps at Γ, and r²SCAN at one other k-point lined up the sheet and the film's middle by the potentials at their atoms. The insulator's edges are medians over 6 cells of the glass alone, which PET-MAD quenched and r²SCAN relaxed. They are from PBE0 with 1/ε∞ of exact exchange, in one snapshot of PET-MAD's zero-point and 300 K vibrations. The sheet is cut from the 2H crystal, as r²SCAN+rVV10 relaxes that. Its edges are the free sheet's in HSE06, each moved as spin–orbit coupling moves r²SCAN's. The code is our DFT code, but for the crystal, the spin–orbit shifts and the glass's ε∞, which are VASP's.", "check_against_measurements": {"summary": "This method failed its check, against 20 barriers for holes by photoemission on MoS₂ and WS₂ of one or more layers. A change of insulator was 1.31 eV off (root mean square), where 0.5 was allowed and predicting no change gives 1.28. The values were 1.0 eV off, and the worst, one each of TiO₂ and ZnO, 2.5 eV. Three changes of channel on silica were 0.95 eV off, against 0.57. Six conduction edges by internal photoemission were from 0.4 eV too low to 1.4 eV too high. These figures are from before hydrogen was tethered to the anions in the melt. The channel's gap, which the barrier for electrons subtracts, is unchecked, as are the density, the permittivity and the bonds.", "properties": {}}, "caveats": ["The barriers rest on the dipoles of the film's faces, which the potential and the assumed amount of hydrogen set, and the standard errors leave that out. The potential feels no long-range field, and nothing keeps a film unpolarised. So a stack's barriers are for the film's middle, between faces whose own can differ by 2 eV. An insulator that is grown on a sheet may meet it quite differently, and its screening of the sheet's gap isn't included.", "A stack has a gap if r²SCAN gives it over 0.3 eV at its one k-point. The others are averaged in, and the mean is unsound if they are the majority.", "By our own rule, a cell is partly crystallised if its cations' strongest Bragg peak is over half a perfect crystal's. Glassy ones have 0.15 to 0.4 of it, and some lie between.", "The hybrid's gaps of these glasses can miss those of real films by about 2 eV either way. Silica's is 9.9 eV against a measured 8.9 (Afanas'ev and Stesmans, 2000).", "The quick quench leaves defects in some films, such as molecules of water, or silicon with under four anions."], "this_stack": {"electron_barrier_ev": -0.496, "hole_barrier_ev": 3.847, "r2scan_gap_at_one_k_point_ev": 1.021}, "mean_of_all_stacks": {"electron_barrier_ev": -0.336, "hole_barrier_ev": 3.692, "percent_with_a_gap": 93.75}, "partly_crystallised": false, "strongest_bragg_peak_of_the_cations": 0.276, "closest_pair_across_without_hydrogen": {"atoms": "Se–O", "angstrom": 2.88}, "hydrogens_on_no_anion": 0, "oxygens_with_two_or_more_hydrogens": 2, "quench_ps": 14.4, "structure_from_learned_potential": {"lattice_angstrom": [[11.424, 0.0, 0.0], [-5.712, 9.894, 0.0], [0.0, 0.0, 26.257]], "sites_fractional": [["W", 0.1621, 0.6589, 0.0666], ["Se", 0.8297, 0.3255, 0.0033], ["Se", 0.8299, 0.3263, 0.1302], ["W", 0.3302, 0.9941, 0.0667], ["Se", 0.9954, 0.659, 0.0035], ["Se", 0.9943, 0.6579, 0.1292], ["W", 0.1627, 0.1596, 0.0669], ["Se", 0.829, 0.8259, 0.0035], ["Se", 0.8299, 0.8265, 0.1304], ["W", 0.3287, 0.4924, 0.0675], ["Se", 0.9965, 0.1592, 0.0033], ["Se", 0.9962, 0.1593, 0.1305], ["W", 0.4981, 0.8278, 0.0667], ["Se", 0.1629, 0.4924, 0.0036], ["Se", 0.1617, 0.4931, 0.1305], ["W", 0.4958, 0.3262, 0.0676], ["Se", 0.1629, 0.9929, 0.0034], ["Se", 0.1626, 0.9924, 0.1297], ["W", 0.6625, 0.66, 0.0673], ["Se", 0.3301, 0.3268, 0.0039], ["Se", 0.3287, 0.3255, 0.1308], ["W", 0.8296, 0.9933, 0.067], ["Se", 0.4952, 0.6599, 0.0048], ["Se", 0.4961, 0.6604, 0.1306], ["W", 0.6633, 0.1595, 0.0671], ["Se", 0.3296, 0.8268, 0.0035], ["Se", 0.331, 0.8263, 0.1287], ["W", 0.8284, 0.4914, 0.0667], ["Se", 0.4973, 0.1613, 0.0042], ["Se", 0.4961, 0.1593, 0.1307], ["W", 0.9958, 0.8263, 0.0667], ["Se", 0.6618, 0.4928, 0.004], ["Se", 0.6632, 0.4932, 0.1306], ["W", 0.996, 0.3252, 0.0669], ["Se", 0.6639, 0.9939, 0.0033], ["Se", 0.6635, 0.9934, 0.1306], ["Nb", 0.7855, 0.3829, 0.306], ["O", 0.5369, 0.1827, 0.4646], ["O", 0.9292, 0.7959, 0.75], ["O", 0.6414, 0.8437, 0.8228], ["Nb", 0.2581, 0.4743, 0.7496], ["O", 0.1338, 0.2557, 0.7536], ["Zr", 0.9466, 0.5462, 0.7294], ["O", 0.2235, 0.9675, 0.4375], ["O", 0.9562, 0.1246, 0.5403], ["Nb", 0.486, 0.3329, 0.6081], ["O", 0.8268, 0.4406, 0.2449], ["Zr", 0.1813, 0.6953, 0.474], ["O", 0.9775, 0.6222, 0.799], ["O", 0.729, 0.1964, 0.3076], ["O", 0.8464, 0.3413, 0.5776], ["O", 0.3033, 0.0022, 0.722], ["O", 0.6293, 0.1359, 0.6577], ["O", 0.0726, 0.4423, 0.7406], ["O", 0.9802, 0.4485, 0.3345], ["O", 0.3983, 0.1354, 0.6087], ["Nb", 0.2443, 0.8841, 0.2665], ["Nb", 0.423, 0.0479, 0.4219], ["O", 0.1342, 0.7992, 0.8763], ["O", 0.1073, 0.8643, 0.6244], ["O", 0.5192, 0.9149, 0.7403], ["O", 0.1214, 0.7165, 0.4015], ["O", 0.2773, 0.251, 0.3151], ["O", 0.3173, 0.6445, 0.5103], ["O", 0.3759, 0.8678, 0.4609], ["Nb", 0.7497, 0.5858, 0.41], ["Nb", 0.7701, 0.6716, 0.6431], ["Nb", 0.8401, 0.4807, 0.5353], ["O", 0.8467, 0.3369, 0.7086], ["O", 0.2205, 0.2128, 0.8444], ["O", 0.4619, 0.6887, 0.4302], ["O", 0.3748, 0.7363, 0.8808], ["O", 0.5723, 0.8115, 0.3242], ["O", 0.1814, 0.5409, 0.4268], ["O", 0.9385, 0.9315, 0.2721], ["O", 0.3797, 0.4547, 0.7095], ["O", 0.3411, 0.2313, 0.5054], ["O", 0.3236, 0.497, 0.8161], ["O", 0.131, 0.0512, 0.5603], ["Nb", 0.7728, 0.7955, 0.7702], ["O", 0.134, 0.7049, 0.7089], ["O", 0.9127, 0.1725, 0.662], ["O", 0.8746, 0.6039, 0.6678], ["O", 0.3044, 0.5855, 0.3376], ["O", 0.041, 0.1802, 0.2729], ["O", 0.9155, 0.7532, 0.4234], ["Nb", 0.9078, 0.2172, 0.5951], ["O", 0.6113, 0.531, 0.6159], ["O", 0.5323, 0.3231, 0.678], ["O", 0.33, 0.6584, 0.734], ["Nb", 0.4882, 0.6483, 0.3571], ["O", 0.6121, 0.7695, 0.5411], ["O", 0.8046, 0.9593, 0.7477], ["O", 0.5262, 0.9921, 0.8448], ["O", 0.3604, 0.0287, 0.8999], ["Nb", 0.4513, 0.3381, 0.3439], ["Nb", 0.0783, 0.8863, 0.3945], ["O", 0.1396, 0.9796, 0.8024], ["O", 0.5853, 0.3314, 0.3073], ["O", 0.3929, 0.1534, 0.3758], ["O", 0.6899, 0.6795, 0.7057], ["O", 0.1942, 0.7192, 0.3047], ["Nb", 0.2575, 0.014, 0.6525], ["Nb", 0.6562, 0.2634, 0.7107], ["O", 0.4372, 0.9569, 0.2642], ["Zr", 0.2376, 0.1433, 0.759], ["O", 0.5083, 0.5201, 0.3185], ["Nb", 0.3152, 0.8188, 0.7227], ["O", 0.2849, 0.8379, 0.7947], ["Zr", 0.5932, 0.9977, 0.3077], ["O", 0.8183, 0.1623, 0.7931], ["O", 0.7661, 0.0103, 0.2647], ["O", 0.2299, 0.0476, 0.2556], ["O", 0.1004, 0.3237, 0.5903], ["O", 0.1155, 0.884, 0.3244], ["O", 0.8039, 0.5344, 0.3535], ["O", 0.1968, 0.1218, 0.6802], ["O", 0.9013, 0.8755, 0.5094], ["O", 0.4224, 0.2882, 0.775], ["Nb", 0.1703, 0.2339, 0.5476], ["O", 0.3522, 0.4299, 0.398], ["Nb", 0.3238, 0.4972, 0.4556], ["O", 0.6016, 0.613, 0.7952], ["Nb", 0.7783, 0.9317, 0.5303], ["Nb", 0.5507, 0.958, 0.6238], ["O", 0.8764, 0.6342, 0.5687], ["O", 0.1679, 0.8047, 0.2104], ["O", 0.7425, 0.4916, 0.4759], ["O", 0.8557, 0.8346, 0.6057], ["Nb", 0.0178, 0.7984, 0.8201], ["O", 0.5612, 0.4005, 0.41], ["Nb", 0.117, 0.0742, 0.301], ["O", 0.0619, 0.0364, 0.3738], ["Nb", 0.3236, 0.8642, 0.8634], ["Nb", 0.511, 0.3446, 0.4839], ["O", 0.3657, 0.8938, 0.6527], ["Zr", 0.4904, 0.6618, 0.8477], ["Nb", 0.6385, 0.0027, 0.7927], ["O", 0.6028, 0.3542, 0.5505], ["O", 0.4791, 0.9065, 0.5541], ["O", 0.6859, 0.9531, 0.4767], ["O", 0.7384, 0.0421, 0.5816], ["Zr", 0.9468, 0.2283, 0.7361], ["O", 0.1142, 0.7988, 0.5196], ["Zr", 0.5491, 0.4635, 0.7434], ["O", 0.5978, 0.1597, 0.7649], ["O", 0.9971, 0.5331, 0.5024], ["O", 0.3292, 0.3331, 0.5938], ["O", 0.6598, 0.6718, 0.3929], ["Nb", 0.1442, 0.5899, 0.3559], ["O", 0.5544, 0.5941, 0.9027], ["O", 0.5177, 0.0013, 0.3758], ["O", 0.7212, 0.4492, 0.7443], ["O", 0.1862, 0.3352, 0.4898], ["O", 0.585, 0.8407, 0.6487], ["O", 0.8602, 0.7936, 0.8404], ["O", 0.4732, 0.4895, 0.4903], ["Nb", 0.4913, 0.8087, 0.4993], ["Nb", 0.0202, 0.8572, 0.5591], ["H", 0.845, 0.101, 0.2634], ["H", 0.0998, 0.2758, 0.278], ["H", 0.8124, 0.955, 0.2671], ["H", 0.9188, 0.8393, 0.2736], ["H", 0.2615, 0.1772, 0.8672], ["H", 0.2734, 0.3106, 0.8462], ["H", 0.6351, 0.589, 0.898], ["H", 0.4551, 0.0955, 0.8989]]}, "structure_after_r2scan": {"lattice_angstrom": [[11.424, 0.0, 0.0], [-5.712, 9.894, 0.0], [0.0, 0.0, 26.257]], "sites_fractional": [["W", 0.162, 0.6918, 0.0549], ["Se", 0.8301, 0.3593, 0.992], ["Se", 0.83, 0.3585, 0.1195], ["W", 0.3294, 0.0269, 0.0543], ["Se", 0.9937, 0.6908, 0.9921], ["Se", 0.996, 0.692, 0.1189], ["W", 0.1632, 0.1922, 0.0554], ["Se", 0.8291, 0.8588, 0.9919], ["Se", 0.8305, 0.8597, 0.1193], ["W", 0.3291, 0.5261, 0.0558], ["Se", 0.9968, 0.1928, 0.9919], ["Se", 0.9969, 0.1926, 0.1192], ["W", 0.4982, 0.8607, 0.055], ["Se", 0.1629, 0.5252, 0.9916], ["Se", 0.1627, 0.5271, 0.1193], ["W", 0.4963, 0.3595, 0.0559], ["Se", 0.1617, 0.0259, 0.9912], ["Se", 0.1636, 0.0253, 0.1189], ["W", 0.6631, 0.6928, 0.056], ["Se", 0.3301, 0.3598, 0.992], ["Se", 0.3292, 0.3591, 0.1193], ["W", 0.8301, 0.0261, 0.0556], ["Se", 0.4964, 0.6932, 0.993], ["Se", 0.4962, 0.6937, 0.1193], ["W", 0.6639, 0.1926, 0.0556], ["Se", 0.3298, 0.8592, 0.991], ["Se", 0.3311, 0.8605, 0.1171], ["W", 0.8293, 0.5249, 0.056], ["Se", 0.4985, 0.1947, 0.9921], ["Se", 0.4957, 0.1916, 0.1189], ["W", 0.9963, 0.859, 0.0553], ["Se", 0.6638, 0.5259, 0.9929], ["Se", 0.6629, 0.5257, 0.1197], ["W", 0.9967, 0.3595, 0.0556], ["Se", 0.6649, 0.0272, 0.9915], ["Se", 0.6634, 0.026, 0.1192], ["Nb", 0.7906, 0.3755, 0.3085], ["O", 0.5365, 0.179, 0.4686], ["O", 0.9131, 0.7367, 0.7531], ["O", 0.6374, 0.8396, 0.8141], ["Nb", 0.2479, 0.46, 0.758], ["O", 0.1299, 0.2428, 0.7581], ["Zr", 0.932, 0.5478, 0.7362], ["O", 0.2274, 0.9597, 0.4428], ["O", 0.9604, 0.1118, 0.5504], ["Nb", 0.4795, 0.3132, 0.6048], ["O", 0.8278, 0.4288, 0.2471], ["Zr", 0.1873, 0.6842, 0.4773], ["O", 0.9786, 0.6006, 0.8084], ["O", 0.7328, 0.189, 0.3107], ["O", 0.8549, 0.3389, 0.5817], ["O", 0.296, 0.9894, 0.7272], ["O", 0.6311, 0.1286, 0.6642], ["O", 0.0689, 0.4282, 0.7468], ["O", 0.982, 0.4405, 0.3386], ["O", 0.3988, 0.1179, 0.614], ["Nb", 0.2467, 0.8703, 0.2653], ["Nb", 0.4247, 0.0397, 0.4262], ["O", 0.1226, 0.7927, 0.8838], ["O", 0.1006, 0.8521, 0.6269], ["O", 0.5072, 0.9144, 0.7451], ["O", 0.1342, 0.7104, 0.4047], ["O", 0.2823, 0.2332, 0.3143], ["O", 0.322, 0.634, 0.5135], ["O", 0.3835, 0.8611, 0.466], ["Nb", 0.7565, 0.5813, 0.4109], ["Nb", 0.7633, 0.6578, 0.6392], ["Nb", 0.8455, 0.4751, 0.5396], ["O", 0.842, 0.3336, 0.7174], ["O", 0.2322, 0.1902, 0.8468], ["O", 0.4648, 0.6761, 0.4336], ["O", 0.3657, 0.7317, 0.8777], ["O", 0.5759, 0.808, 0.328], ["O", 0.1843, 0.5271, 0.431], ["O", 0.9327, 0.9114, 0.28], ["O", 0.366, 0.4596, 0.7103], ["O", 0.3821, 0.2505, 0.5299], ["O", 0.3149, 0.4654, 0.8229], ["O", 0.1431, 0.0461, 0.5626], ["Nb", 0.7741, 0.782, 0.7695], ["O", 0.1299, 0.6895, 0.7149], ["O", 0.9104, 0.1662, 0.6678], ["O", 0.8622, 0.588, 0.6663], ["O", 0.3109, 0.5804, 0.3431], ["O", 0.0409, 0.1664, 0.2744], ["O", 0.9243, 0.7443, 0.4255], ["Nb", 0.9047, 0.2069, 0.6007], ["O", 0.6038, 0.5174, 0.6129], ["O", 0.5372, 0.3185, 0.6751], ["O", 0.3315, 0.6565, 0.7589], ["Nb", 0.4962, 0.646, 0.361], ["O", 0.6125, 0.7554, 0.5477], ["O", 0.8505, 0.952, 0.7478], ["O", 0.5221, 0.988, 0.8554], ["O", 0.3475, 0.0452, 0.887], ["Nb", 0.4513, 0.3273, 0.3472], ["Nb", 0.0862, 0.8829, 0.3972], ["O", 0.1128, 0.9537, 0.8014], ["O", 0.587, 0.3213, 0.3125], ["O", 0.3921, 0.1503, 0.3835], ["O", 0.6923, 0.6763, 0.7015], ["O", 0.1912, 0.7041, 0.3055], ["Nb", 0.2535, 0.9975, 0.6569], ["Nb", 0.6521, 0.2598, 0.7159], ["O", 0.4403, 0.9501, 0.2661], ["Zr", 0.2276, 0.1257, 0.7624], ["O", 0.508, 0.5111, 0.3236], ["Nb", 0.3076, 0.8059, 0.7335], ["O", 0.2684, 0.8352, 0.8025], ["Zr", 0.596, 0.9925, 0.3094], ["O", 0.8074, 0.1389, 0.7963], ["O", 0.7641, 0.9975, 0.2656], ["O", 0.2141, 0.023, 0.2529], ["O", 0.0983, 0.3179, 0.5958], ["O", 0.1364, 0.8831, 0.3292], ["O", 0.8078, 0.5309, 0.3537], ["O", 0.1885, 0.1033, 0.683], ["O", 0.9114, 0.8772, 0.51], ["O", 0.415, 0.2793, 0.768], ["Nb", 0.1764, 0.2291, 0.5582], ["O", 0.348, 0.4073, 0.402], ["Nb", 0.3252, 0.4851, 0.4577], ["O", 0.5892, 0.6062, 0.7891], ["Nb", 0.7825, 0.9172, 0.5394], ["Nb", 0.5432, 0.9502, 0.6317], ["O", 0.882, 0.6336, 0.5696], ["O", 0.1768, 0.7856, 0.2099], ["O", 0.748, 0.4898, 0.4787], ["O", 0.8513, 0.8295, 0.6029], ["Nb", 0.0075, 0.7772, 0.8252], ["O", 0.5714, 0.3976, 0.4128], ["Nb", 0.1162, 0.0593, 0.3015], ["O", 0.0669, 0.029, 0.376], ["Nb", 0.3103, 0.8604, 0.8717], ["Nb", 0.5364, 0.3519, 0.4881], ["O", 0.358, 0.8779, 0.66], ["Zr", 0.4752, 0.656, 0.8411], ["Nb", 0.6218, 0.9997, 0.8002], ["O", 0.6287, 0.3535, 0.5534], ["O", 0.4794, 0.8926, 0.561], ["O", 0.6871, 0.9404, 0.4851], ["O", 0.7384, 0.0325, 0.587], ["Zr", 0.9433, 0.2165, 0.7417], ["O", 0.1189, 0.7898, 0.5225], ["Zr", 0.5358, 0.4579, 0.7379], ["O", 0.5919, 0.1593, 0.7715], ["O", 0.9976, 0.5247, 0.5034], ["O", 0.3206, 0.3188, 0.6095], ["O", 0.6696, 0.6712, 0.3951], ["Nb", 0.148, 0.5828, 0.358], ["O", 0.5519, 0.6063, 0.8958], ["O", 0.5169, 0.997, 0.3781], ["O", 0.7098, 0.4443, 0.7469], ["O", 0.2044, 0.325, 0.4983], ["O", 0.5856, 0.8388, 0.6566], ["O", 0.8479, 0.7764, 0.8399], ["O", 0.4843, 0.4854, 0.4902], ["Nb", 0.4975, 0.8018, 0.5055], ["Nb", 0.0257, 0.8523, 0.5597], ["H", 0.8464, 0.0855, 0.2623], ["H", 0.1014, 0.2629, 0.2754], ["H", 0.8033, 0.9377, 0.2708], ["H", 0.9216, 0.8298, 0.2649], ["H", 0.263, 0.143, 0.8698], ["H", 0.2871, 0.287, 0.852], ["H", 0.6369, 0.6095, 0.9008], ["H", 0.4427, 0.1122, 0.8875]]}, "definitions": "The barrier for holes is the channel's valence edge less the insulator's, and that for electrons is the insulator's conduction edge less the channel's. By our own rule, the glass's valence edge passes over one filled level for every 20 anions, which in oxides usually puts it 0.2 to 0.7 eV under the highest, and with nitrogen can put it further. Its conduction edge passes over up to as many empty levels that are spread over fewer than ten atoms.", "run_times": ["r²SCAN and HSE06 on the channel in our DFT code, 2 runs (3 to 12 atoms): 24 to 45 s each on 16 vCPUs (AMD EPYC, Intel Xeon).", "melt, quench and vibrations of the glass with PET-MAD, 6 runs (102 atoms): 2,192 to 2,818 s each on 4 vCPUs (AMD EPYC).", "r²SCAN relaxation of the glass in our DFT code, 6 runs (102 atoms): 332 to 921 s each on 16 vCPUs (AMD EPYC, Intel Xeon).", "levels of the glass in our DFT code, once with HSE06 and twice with dielectric-dependent PBE0, 6 runs (102 atoms): 300 to 539 s each on 16 vCPUs (AMD EPYC).", "melt and quench of the film with PET-MAD, 16 runs (131 atoms): 1,866 to 2,802 s each on 4 vCPUs (AMD EPYC).", "relaxation of the sheet on the film with PET-MAD and D3, 16 runs (167 atoms): 266 to 1,051 s each on 4 vCPUs (AMD EPYC).", "r²SCAN+rVV10 relaxation of the stack in our DFT code, 16 runs (167 atoms): 84 to 233 s each on 16 vCPUs (AMD EPYC, Intel Xeon)."]}